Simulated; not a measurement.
{"material": "amorphous SiO₂/largely crystalline HfO₂ with an oxide layer of 75% C and 25% La", "family": "dipole layers between amorphous silica and largely crystalline hafnia", "design": {"dopant": "La", "codopant": "C", "share": 75}, "added_cations_1e14_per_cm2": {"C": 5.44, "La": 1.81}, "method": "Learned potentials made this structure. NEP89 quenched the two films, and PET-MAD relaxed them, and then, with every mass set to 25 u, melted the middle of the stack at 5000 K, held it at 3200 K for 4.5 ps, cooled it to 1400 K in 9 ps and then to 100 K, and relaxed it. r²SCAN at 500 eV (PAW, Γ point, dipole correction) then relaxed it for up to 12 steps, towards 0.12 eV/Å. Atoms tagged 0 stayed where the potentials put them, and those tagged 2 moved as one body. The undoped stacks' and crystalline oxides' values were calculated beforehand in the DFT code, with the same PAW files. A threshold shift is the vacuum step of a blank, which is the same stack with a layer of HfO₂, less this stack's. In trials with C alone, no chain of bonds joined the silica to the hafnia in 12 of 16 cells. The shift of such a cell is that of two separate faces with the oxide between them, and not of a bonded gate stack. About half of the carbon was free CO₂.", "check_against_measurements": "This method missed its check: for six elements, differences between mean shifts were 0.32 V off, where 0.25 was allowed and predicting no change gives 0.44. That supports a large change's direction, and not its size. The other quantities are unchecked.", "limits": "There is no silicon channel, gate metal or fixed charge, and the layer was put at the interface by hand. The potentials have no explicit long-range electrostatics. PET-MAD's energies favour large dipoles more than r²SCAN's do, so it probably exaggerates differences between layers. The slab's free faces can set its gap. The melt's height is fixed by an assumed volume for each oxide, which the added thickness mostly repeats.", "note": "This is one small glass. Its step scatters from glass to glass by 0.6 to 1.2 V, depending on the layer, so only the mean of many is a prediction. A state's shares are as the DFT code divides it among the atoms, and another division would give other shares.", "zero_of_the_shifts": "The blank only adds HfO₂ to HfO₂, which should shift nothing, yet its vacuum step lies 0.26 ± 0.05 V from that of the stack with no layer, for an unknown cause. So the zero of these shifts is unsure by about that much, and those from the blank were mostly more negative than the measured ones.", "r2SCAN": {"vacuum_step_hafnia_less_silica_eV": -1.694, "slab_gap_eV": 4.302, "highest_filled_state_shares": {"O": 0.95, "Si": 0.04, "Hf": 0.0, "La": 0.02, "C": 0.0}, "lowest_empty_state_shares": {"O": 0.41, "Si": 0.0, "Hf": 0.57, "La": 0.01, "C": 0.01}, "threshold_shift_V": 0.049, "largest_force_left_eV_per_angstrom": 1.014, "dopants": {"C": {"effective_coordination_number": 2.26, "oxygen_bond_angstrom": 1.202, "share_of_its_oxygens_on_Si": 0.21, "share_of_its_oxygens_on_Hf": 0.07}, "La": {"effective_coordination_number": 4.74, "oxygen_bond_angstrom": 2.348, "share_of_its_oxygens_on_Si": 0.3, "share_of_its_oxygens_on_Hf": 0.7}}, "Si_O_Si_bridges": 44, "oxygens_on_one_Si": 8, "O_O_bonds": 0}, "structure_from_the_learned_potentials": {"cell_angstrom": [10.5, 10.5, 30.0], "elements": "O Si Si O O Si Si O O Si O O Si O O O O O Si O O O O O O O O O Si O O Si O O O Si Si O O O Si O O O Si O O Si O O Si Si Si O Si O O O O Si O O Si Si Si O Si Si O O O O O O Hf O Hf Hf O O O O Hf Hf O Hf O O O O O O Hf Hf O O Hf Hf O O Hf O O Hf Hf O O O O Hf Hf O O Hf O O Hf O O O O O Hf O O Hf O Hf O Hf O O O O Hf O O O Hf O O O O Hf La O O O O C C O O O O C O O C O O C O O O La C", "tags": "01110100000101101000111101010101000000001111011110100011100101011101100111221122212122111222121122112212222111121121112212121211122222121122112111111111111111111111111", "positions_angstrom": [[0.079, 10.281, 7.612], [7.618, 3.043, 12.81], [6.567, 5.461, 10.296], [1.315, 3.549, 9.732], [1.404, 2.57, 7.408], [6.46, 3.627, 8.892], [5.028, 10.358, 6.976], [2.867, 2.865, 5.298], [10.083, 4.404, 7.631], [9.795, 4.608, 6.02], [2.537, 8.238, 8.38], [5.449, 5.285, 11.408], [1.362, 2.436, 5.786], [8.955, 8.2, 11.848], [4.845, 0.58, 11.021], [9.0, 10.304, 5.453], [7.359, 6.837, 10.385], [5.268, 10.115, 8.555], [1.043, 3.939, 8.208], [8.203, 4.44, 5.669], [8.885, 9.356, 9.584], [6.63, 7.618, 12.912], [0.847, 2.274, 11.823], [0.721, 8.856, 10.194], [4.459, 1.349, 6.672], [10.056, 10.497, 11.871], [0.972, 0.906, 5.396], [4.146, 8.595, 10.521], [0.024, 10.211, 5.974], [2.136, 4.761, 11.83], [4.045, 9.175, 6.443], [5.001, 2.178, 11.137], [6.815, 3.069, 7.452], [0.403, 8.743, 5.453], [2.076, 5.134, 7.813], [9.358, 0.05, 8.664], [3.682, 5.298, 8.035], [0.218, 3.483, 5.259], [10.279, 6.094, 5.57], [7.656, 1.917, 5.333], [2.587, 5.94, 10.81], [6.828, 10.389, 13.652], [8.014, 2.538, 14.348], [3.461, 2.669, 11.35], [0.621, 7.326, 6.193], [3.608, 5.496, 9.662], [6.071, 2.562, 12.323], [5.273, 9.806, 10.171], [6.643, 9.262, 10.802], [2.228, 7.192, 5.982], [9.821, 9.192, 10.941], [4.264, 2.882, 6.144], [7.805, 0.562, 6.198], [8.265, 0.832, 7.743], [9.99, 1.524, 11.296], [5.477, 2.6, 9.644], [5.892, 5.179, 8.783], [6.435, 10.212, 6.194], [4.238, 3.925, 7.401], [7.456, 2.814, 15.828], [4.31, 6.599, 7.281], [7.623, 4.626, 12.951], [3.308, 7.849, 6.991], [1.965, 3.261, 11.192], [1.147, 7.759, 9.062], [9.877, 1.259, 9.686], [7.058, 3.302, 5.881], [7.352, 7.981, 11.545], [1.27, 6.478, 10.046], [5.545, 3.432, 5.264], [0.199, 7.421, 7.778], [8.701, 2.279, 11.876], [9.778, 5.382, 19.062], [4.516, 7.294, 21.095], [4.22, 3.716, 23.215], [0.338, 3.718, 24.689], [5.817, 9.034, 20.599], [3.158, 7.268, 19.534], [5.635, 5.47, 22.732], [3.105, 5.465, 22.927], [2.78, 0.214, 24.737], [9.513, 8.944, 19.156], [6.883, 1.964, 24.315], [0.666, 5.402, 20.6], [8.357, 5.466, 22.927], [6.884, 8.964, 24.315], [1.926, 5.77, 18.949], [9.636, 1.908, 19.158], [7.088, 1.722, 18.874], [8.029, 7.214, 24.739], [5.588, 3.718, 24.687], [5.632, 1.968, 22.73], [5.907, 0.528, 17.702], [1.634, 8.963, 24.317], [3.828, 10.326, 16.516], [7.296, 5.508, 18.935], [1.634, 5.464, 24.317], [4.221, 7.216, 23.216], [9.729, 3.717, 21.014], [4.567, 3.672, 20.923], [1.634, 1.965, 24.315], [0.338, 0.218, 24.688], [4.601, 1.446, 18.947], [9.471, 3.715, 23.215], [9.47, 7.217, 23.215], [0.338, 7.22, 24.691], [0.383, 1.969, 22.732], [9.732, 0.168, 21.108], [1.687, 0.17, 21.035], [8.613, 7.055, 19.33], [5.881, 5.471, 20.486], [3.106, 8.964, 22.927], [1.75, 7.236, 20.995], [8.477, 3.719, 19.084], [8.03, 0.214, 24.738], [1.74, 3.71, 20.665], [8.485, 0.242, 19.537], [7.039, 3.646, 20.563], [2.779, 7.212, 24.74], [3.106, 1.967, 22.926], [6.962, 9.601, 18.603], [8.356, 8.966, 22.927], [3.032, 0.13, 19.59], [2.78, 3.714, 24.741], [4.44, 9.046, 19.067], [9.47, 0.216, 23.214], [1.932, 1.696, 18.99], [5.82, 2.0, 20.634], [4.442, 0.215, 21.121], [4.219, 0.216, 23.214], [5.588, 0.22, 24.688], [0.385, 5.47, 22.732], [8.356, 1.966, 22.925], [5.587, 7.219, 24.69], [0.547, 8.934, 20.641], [0.384, 8.969, 22.731], [1.921, 8.957, 19.078], [7.019, 0.211, 20.949], [6.885, 5.464, 24.317], [5.635, 8.968, 22.732], [9.709, 7.143, 21.015], [6.207, 3.933, 15.502], [8.03, 3.714, 24.739], [0.61, 2.016, 20.599], [5.721, 5.683, 13.532], [3.92, 8.966, 12.748], [0.66, 5.184, 16.09], [0.817, 8.681, 13.965], [7.032, 7.398, 20.541], [6.542, 9.832, 14.608], [3.766, 8.291, 11.765], [4.251, 4.937, 15.647], [4.666, 3.137, 16.913], [4.543, 5.754, 19.061], [7.546, 4.117, 10.034], [3.435, 9.232, 16.339], [3.196, 7.076, 11.859], [9.778, 6.935, 16.726], [10.468, 6.048, 16.406], [8.312, 3.445, 17.035], [3.051, 8.166, 16.212], [0.134, 9.493, 14.433], [6.788, 1.388, 16.235], [6.234, 9.288, 15.606], [9.971, 10.291, 14.951], [3.174, 3.779, 18.754], [4.972, 4.01, 16.053]]}, "structure_after_r2SCAN": {"cell_angstrom": [10.5, 10.5, 30.0], "elements": "O Si Si O O Si Si O O Si O O Si O O O O O Si O O O O O O O O O Si O O Si O O O Si Si O O O Si O O O Si O O Si O O Si Si Si O Si O O O O Si O O Si Si Si O Si Si O O O O O O Hf O Hf Hf O O O O Hf Hf O Hf O O O O O O Hf Hf O O Hf Hf O O Hf O O Hf Hf O O O O Hf Hf O O Hf O O Hf O O O O O Hf O O Hf O Hf O Hf O O O O Hf O O O Hf O O O O Hf La O O O O C C O O O O C O O C O O C O O O La C", "tags": "01110100000101101000111101010101000000001111011110100011100101011101100111221122212122111222121122112212222111121121112212121211122222121122112111111111111111111111111", "positions_angstrom": [[0.079, 10.281, 7.612], [7.493, 2.852, 12.754], [6.574, 5.365, 10.316], [1.259, 3.552, 9.738], [1.404, 2.57, 7.408], [6.389, 3.575, 8.881], [5.028, 10.358, 6.976], [2.867, 2.865, 5.298], [10.083, 4.404, 7.631], [9.795, 4.608, 6.02], [2.537, 8.238, 8.38], [5.458, 5.224, 11.442], [1.362, 2.436, 5.786], [8.906, 8.181, 11.865], [4.812, 0.47, 10.99], [9.0, 10.304, 5.453], [7.46, 6.678, 10.421], [5.268, 10.115, 8.555], [1.043, 3.939, 8.208], [8.203, 4.44, 5.669], [8.842, 9.373, 9.592], [6.592, 7.396, 12.893], [0.805, 2.25, 11.836], [0.672, 8.824, 10.205], [4.459, 1.349, 6.672], [9.994, 10.473, 11.889], [0.972, 0.906, 5.396], [4.087, 8.516, 10.511], [0.024, 10.211, 5.974], [2.143, 4.702, 11.828], [4.045, 9.175, 6.443], [4.91, 2.068, 11.031], [6.815, 3.069, 7.452], [0.403, 8.743, 5.453], [2.076, 5.134, 7.813], [9.358, 0.05, 8.664], [3.682, 5.298, 8.035], [0.218, 3.483, 5.259], [10.279, 6.094, 5.57], [7.656, 1.917, 5.333], [2.574, 5.891, 10.807], [6.447, 10.09, 13.371], [7.747, 2.041, 14.164], [3.383, 2.559, 11.271], [0.621, 7.326, 6.193], [3.608, 5.456, 9.669], [5.978, 2.472, 12.186], [5.236, 9.697, 10.14], [6.573, 9.067, 10.763], [2.228, 7.192, 5.982], [9.769, 9.173, 10.948], [4.264, 2.882, 6.144], [7.805, 0.562, 6.198], [8.265, 0.832, 7.743], [9.962, 1.492, 11.294], [5.369, 2.525, 9.549], [5.882, 5.15, 8.81], [6.435, 10.212, 6.194], [4.238, 3.925, 7.401], [6.929, 2.177, 15.532], [4.31, 6.599, 7.281], [7.474, 4.396, 13.182], [3.308, 7.849, 6.991], [1.915, 3.219, 11.177], [1.144, 7.754, 9.063], [9.904, 1.235, 9.686], [7.058, 3.302, 5.881], [7.328, 7.839, 11.552], [1.279, 6.47, 10.048], [5.545, 3.432, 5.264], [0.199, 7.421, 7.778], [8.664, 2.28, 11.798], [8.73, 4.636, 18.651], [3.437, 6.466, 20.626], [3.142, 2.916, 22.73], [-0.74, 2.919, 24.205], [4.709, 8.292, 20.093], [2.085, 6.456, 19.054], [4.558, 4.671, 22.248], [2.028, 4.666, 22.442], [1.702, -0.585, 24.253], [8.362, 8.16, 18.649], [5.806, 1.165, 23.831], [-0.366, 4.62, 20.12], [7.28, 4.667, 22.443], [5.807, 8.165, 23.831], [0.875, 4.938, 18.461], [8.584, 1.102, 18.718], [6.051, 1.163, 18.465], [6.952, 6.415, 24.255], [4.511, 2.919, 24.203], [4.555, 1.169, 22.245], [4.939, 0.143, 17.088], [0.557, 8.164, 23.832], [2.975, 9.598, 16.078], [6.226, 4.672, 18.559], [0.557, 4.665, 23.833], [3.144, 6.417, 22.732], [8.684, 2.92, 20.559], [3.465, 2.894, 20.43], [0.557, 1.166, 23.831], [-0.739, -0.581, 24.204], [3.542, 0.704, 18.488], [8.394, 2.916, 22.731], [8.393, 6.418, 22.731], [-0.74, 6.421, 24.207], [-0.694, 1.17, 22.247], [8.646, -0.648, 20.608], [0.626, -0.64, 20.518], [7.519, 6.262, 18.857], [4.784, 4.695, 20.046], [2.029, 8.165, 22.443], [0.674, 6.447, 20.508], [7.438, 2.947, 18.815], [6.952, -0.585, 24.253], [0.676, 2.898, 20.139], [7.385, -0.521, 19.017], [5.962, 2.897, 20.284], [1.702, 6.413, 24.255], [2.028, 1.168, 22.442], [5.739, 9.075, 18.031], [7.279, 8.167, 22.443], [1.968, -0.684, 19.058], [1.703, 2.915, 24.256], [3.303, 8.164, 18.629], [8.392, -0.583, 22.73], [0.874, 0.891, 18.477], [4.744, 1.248, 20.172], [3.35, -0.578, 20.624], [3.142, -0.583, 22.73], [4.51, -0.58, 24.204], [-0.692, 4.671, 22.248], [7.279, 1.167, 22.441], [4.51, 6.42, 24.206], [-0.557, 8.142, 20.136], [-0.693, 8.169, 22.247], [0.795, 8.149, 18.573], [5.946, -0.555, 20.444], [5.807, 4.665, 23.832], [4.557, 8.169, 22.248], [8.625, 6.385, 20.545], [5.587, 3.158, 15.113], [6.953, 2.915, 24.255], [-0.426, 1.186, 20.103], [5.559, 5.485, 13.578], [3.767, 8.955, 12.718], [-0.77, 4.796, 15.617], [0.132, 8.406, 14.638], [5.923, 6.677, 20.004], [5.953, 9.439, 14.172], [3.69, 8.24, 11.752], [3.635, 4.128, 15.362], [3.986, 2.158, 16.37], [3.482, 4.945, 18.58], [7.466, 3.979, 10.064], [2.879, 8.452, 15.806], [3.183, 7.005, 11.875], [7.916, 6.051, 16.41], [8.826, 5.386, 16.025], [7.61, 2.898, 16.768], [2.768, 7.33, 15.574], [-0.757, 9.054, 15.015], [6.316, 0.732, 15.881], [5.428, 8.853, 15.052], [8.86, 9.691, 15.422], [2.146, 2.963, 18.247], [4.347, 3.155, 15.632]]}, "run_times": ["melt and quench of 2 cells with the learned potential PET-MAD, 64 runs (167 atoms): 2,798 to 6,594 s each on 4 vCPUs (AMD EPYC, Intel Xeon).", "r²SCAN relaxation, 121 runs (167 atoms): 194 to 1,022 s each on 16 vCPUs (AMD EPYC, Intel Xeon).", "HSE06 single point, 4 runs (167 atoms): 457 to 934 s each on 16 vCPUs (AMD EPYC, Intel Xeon)."]}